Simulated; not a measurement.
{"property": "capture of carriers at a defect's level", "host": "bixbyite Y₂O₃", "formula": "Y2O3", "space_group": "Ia-3", "defect": "Zn on a site of Y", "symbol": "Zn_Y", "level": "(+1/0)", "lies_on": "site 2 of Y's 2 kinds (6 O at a mean 2.28 Å in the crystal)", "series": ["Capture at the levels of Zn_Y in bixbyite Y₂O₃", "Capture at the (+1/0) level of Zn_Y in bixbyite Y₂O₃, alone and with a neighbouring defect", "Capture at the (+1/0) level of defects on a site of Y in bixbyite Y₂O₃", "Capture at the (+1/0) level of Zn on a cation's site, in several hosts"], "method": "Every value is calculated by DFT, and not measured, in our plane-wave PAW DFT code. Each is under its method's name: the screened hybrid HSE06; DD-r²SCAN, which is r²SCAN with a share of 1/ε∞ = 0.267 of unscreened exact exchange; the middle-range hybrid HISS; or plain r²SCAN, whose gap is too narrow. The cell has 160 sites, on r²SCAN's lattice, with one mean-value k-point and smooth cutoffs centred on 510 eV (HSE06 and HISS) and 540 eV (DD-r²SCAN and r²SCAN). Each charge's start came from a search of many sites, shapes and spins in r²SCAN and HSE06, on an earlier build. HSE06 relaxed those starts. To find two states that a downhill path joins, one charge's structure is then given the other charge and relaxed. Each method relaxed both states at those spins, and followed each along the line through the minima, with closed shells kept unpolarised. Lower electronic states were searched for at both minima's structures, and not at the other points. The points take a looser SCF tolerance than the default, which moved a test's energy by under 0.2 meV. Where the carrier leaves its orbital on the defect, the difference of the two curves is extended as a straight line. Levels have Kumagai and Oba's correction (Phys. Rev. B 89, 195205), and count from that method's own band edges. The ions beyond the cell are added, as a second vibration that a point charge displaces, to the relaxation energies, Huang–Rhys factors, light, barriers and cross-sections. Cross-sections follow Alkauskas, Yan and Van de Walle (Phys. Rev. B 90, 075202), on each method's anharmonic curves. All take HSE06's electron–phonon coupling with the bands within 26 meV of the edge, uncorrected for the cell's charge, and a point charge's Sommerfeld factor at HSE06's harmonic mean mass. That analysis is by our own code. There is no spin–orbit coupling, dispersion term, vibrational entropy or narrowing of the gap by vibrations.", "lab_check": {"result": "This kind missed most of the marks that were set before it was compared with measurements. Only its levels passed. The figures are HSE06's, mostly for Si, Ge and GaN, and no gate oxide or silicon nitride was checked.", "levels": "Passed in HSE06 and DD-r²SCAN, and missed in the other two. 55 of 57 were found, and missed by 0.13 eV on average (10% of the gap), and by up to 0.67. DD-r²SCAN's missed by 0.13, HISS's by 0.18 and r²SCAN's by 0.28. Differences within a host missed by 0.14 eV, which is 90% of their mean size, though those over 0.2 eV had the right sign in 93% of pairs. The only three in oxides (Ga₂O₃ and ZnO) were all about 0.4 eV too shallow (34 to 71% of their depth). HSE06's gaps of GaN and AlN are 8% too narrow, and the other hybrids' 5 to 16% too wide. Oxides' gaps may be further off.", "relaxation_energies": "Missed. 20 were too large by 0.17 eV on average (53% of the measured mean), as an offset and not a factor, and the other hybrids' were larger still. In GaN about 0.07 eV of that comes from how the measured ones are defined. Changes within a host were good to 28%, and those over 0.1 eV had the right sign in 96% of pairs. Ten phonon energies were 37% too low, largely as they leave out the ions beyond the cell.", "light": "Missed. All 16 energies were too low, by 0.45 eV on average (17%; DD-r²SCAN's missed by 12% and HISS's by 11%) and by up to 1.3 in ZnO, though changes over 0.2 eV within a host all had the right sign. Ten widths in GaN were within 11% on average, but their order was unreliable.", "cross_sections": "Missed badly. 30 of 44 got a value. The 16 that release under three times their relaxation energy were off by a median factor of 10, and by up to 10⁵. The other 14 were off by a median factor of about 6,000, and by up to 10¹⁰ or more, nearly all too low, as were all 7 at attractive centres.", "barriers": "Missed. The cross-sections' own had a value for only 11, which missed by 0.02 eV on average, or as much as their size. Of the 16 classical barriers on the curves, 8 were under 0.1 eV, and the rest were 0.12 to 2.3 eV. So a high barrier or a small cross-section here doesn't show that the real capture is slow."}, "known_error": "A random sample, of 69 levels of 25 defects, was repeated in HSE06 in a cell about twice as large, at one k-point. In gaps over 2 eV the levels moved by 0.3% of the gap on average, the relaxation energies by 1.5% of their mean and the barriers by 5% of theirs. In narrower gaps those were 1.3%, 7% and 27%, the last mostly in a few cases. Cross-sections typically moved under twofold, but at worst by over 10⁵ (in Ge). By the later, fuller set of those repeats, about one in nine distances between the minima, and one in seven Huang–Rhys factors, moved by 10% or more. Searching 26 crossings in all coordinates changed their barriers by about 20% of their mean, and lowered 5 by over 0.1 eV. In a small cell, VASP's HSE06 repeated 172 sums of the two relaxation energies to 0.3% of their mean in the wider gaps, and to 0.5% in the narrower. In one more it ended in another electronic state, and was 55% higher. A barrier that rests on an extended curve is rough. Searching 61 defects again, with three times the random moves, found a lower state at 7 of their 183 stable charges (4%).", "definitions": "Q is the mass-weighted distance along the straight line from the higher charge's minimum (x = 0) to the lower's (x = 1). A charge's relaxation energy is its energy at the other's structure above its own minimum. Its phonon energy is from the cell's curvature along Q about that minimum, and its Huang–Rhys factor counts the phonons in its relaxation. A barrier on the curves is the least classical energy at which the two states meet, with the carrier at its band's edge. Tunnelling or a crossing off the line can make a real activation energy far lower, and a repulsive centre's field adds to it. Marcus's is (released − λ)²/4λ, for the mean relaxation energy λ, where the two are within twofold. A capture is inverted if it releases more than the final charge's relaxation energy. Light's energies are vertical ones, between the level and that band's edge. They're given where they lie in the gap and both charges keep the carrier on the defect, and don't show that it glows. A width is at half height, for a Gaussian. It takes one vibration along the line for all those in the cell, and so is narrower than they would give wherever soft and stiff ones both take part. A cross-section is for direct capture by many phonons alone, into one final structure, and is the coefficient over √(3kT/m), with the density-of-states mass. It leaves out capture through excited or hydrogen-like states, other vibrations, Auger capture and light, so a real one can be far larger. The carrier is taken to be in its band, though many oxides trap holes by themselves. A host's atom between the sites, with an empty site beside it, has sometimes just swung aside by about 1 Å, with its bonds whole. A small v is a vacancy.", "notes_with_values_in_HSE06_unless_they_name_another_method": ["In this host HSE06 traps a hole with no defect, about 0.13 eV from its band's edge. So a defect binds one only by as much as its level is deeper than that.", "Some of these results are doubtful; see the notes after them."], "band_gap_eV": {"HSE06": 5.66, "DD-r²SCAN": 6.82, "HISS": 6.42, "r²SCAN": 4.67}, "level_above_valence_band_eV": {"HSE06": 0.82, "DD-r²SCAN": 1.58, "HISS": 1.39, "r²SCAN": 0.2}, "distance_between_the_minima_u½Å": {"HSE06": 2.76, "DD-r²SCAN": 2.91, "HISS": 2.89, "r²SCAN": 2.0}, "longest_move_of_an_atom_Å": {"HSE06": 0.18, "DD-r²SCAN": 0.19, "HISS": 0.18, "r²SCAN": 0.11}, "part_of_each_relaxation_energy_from_ions_beyond_the_cell_eV": 0.29, "states": [{"charge": 1, "net_spin_μB": 2, "structure_in_HSE06": "One Zn lies on a 6-fold site of Y, with 4 O at 2.00 to 2.17 Å.", "relaxation_is_a_rough_one_from_an_extended_curve_in": "r²SCAN", "relaxation_energy_eV": {"HSE06": 0.97, "DD-r²SCAN": 1.2, "HISS": 1.27, "r²SCAN": 0.58}, "phonon_energy_meV": {"HSE06": 30, "DD-r²SCAN": 31, "HISS": 32, "r²SCAN": 27}, "Huang_Rhys_factor": {"HSE06": 27.0, "DD-r²SCAN": 33.0, "HISS": 34.0, "r²SCAN": 14.0}}, {"charge": 0, "net_spin_μB": 1, "structure_in_HSE06": "One Zn lies on a 6-fold site of Y, with 5 O at 2.00 to 2.50 Å.", "relaxation_energy_eV": {"HSE06": 1.2, "DD-r²SCAN": 1.35, "HISS": 1.39, "r²SCAN": 0.68}, "phonon_energy_meV": {"HSE06": 33, "DD-r²SCAN": 33, "HISS": 34, "r²SCAN": 35}, "Huang_Rhys_factor": {"HSE06": 31.0, "DD-r²SCAN": 36.0, "HISS": 36.0, "r²SCAN": 15.0}}], "electron_capture": {"reaction": "Zn_Y(+1) + e⁻ → Zn_Y(0)", "centre": "attractive", "energy_released_eV": {"HSE06": 4.84, "DD-r²SCAN": 5.23, "HISS": 5.03, "r²SCAN": 4.47}, "barrier_rests_on_an_extended_curve_in": "HSE06, DD-r²SCAN, HISS and r²SCAN", "barrier_on_the_curves_eV": {"HSE06": "over 2.5", "DD-r²SCAN": "over 2.5", "HISS": "over 2.5", "r²SCAN": "over 2.5"}, "Marcus's_barrier_eV": {"HSE06": "over 2.5", "DD-r²SCAN": "over 2.5", "HISS": "over 2.5", "r²SCAN": "over 2.5"}, "emitted_light_eV": {"HSE06": 3.64, "DD-r²SCAN": 3.89, "HISS": 3.65, "r²SCAN": 3.8}, "its_width_at_0_K_eV": {"DD-r²SCAN": 0.55, "HISS": 0.56, "r²SCAN": 0.4}, "absorbed_light_that_frees_the_carrier_eV": {"DD-r²SCAN": 6.43, "HISS": 6.31}, "doubts_on_the_cross_section": "In HSE06 the capture releases over three times its relaxation energy, where one vibration gives far too little, and other routes usually take over. An attractive centre often captures much faster through its hydrogen-like states.", "direct_multiphonon_cross_section_at_300_K_cm²": {"HSE06": "under 1e-24", "DD-r²SCAN": "under 1e-24", "HISS": "under 1e-24", "r²SCAN": "under 1e-24"}, "in_HSE06": {"coupling_eV_per_u½Å": 0.033, "coupling_taken_at": "Zn_Y(0)", "Sommerfeld_factor_at_300_K": 9.2}}, "hole_capture": {"reaction": "Zn_Y(0) + h⁺ → Zn_Y(+1)", "centre": "neutral", "energy_released_eV": {"HSE06": 0.82, "DD-r²SCAN": 1.58, "HISS": 1.39, "r²SCAN": 0.2}, "barrier_rests_on_an_extended_curve_in": "DD-r²SCAN, HISS and r²SCAN", "barrier_on_the_curves_eV": {"HSE06": 0.01, "DD-r²SCAN": 0.04, "HISS": 0.0, "r²SCAN": 0.07}, "Marcus's_barrier_eV": {"HSE06": 0.02, "DD-r²SCAN": 0.02, "HISS": 0.0, "r²SCAN": 0.07}, "emitted_light_eV": {"DD-r²SCAN": 0.38, "HISS": 0.12}, "absorbed_light_that_frees_the_carrier_eV": {"HSE06": 2.02, "DD-r²SCAN": 2.93, "HISS": 2.78, "r²SCAN": 0.88}, "no_cross_section": "No usable electron–phonon coupling was obtained."}, "agreement_between_methods": {"the_level_lies": {"in the gap's lower half": "HSE06, DD-r²SCAN, HISS and r²SCAN"}, "the_lower_barrier_on_the_curves_is": {"the hole's": "HSE06, DD-r²SCAN, HISS and r²SCAN"}, "the_electron's_capture_is": {"inverted": "HSE06, DD-r²SCAN, HISS and r²SCAN"}, "the_hole's_capture_is": {"not inverted": "HSE06 and r²SCAN", "inverted": "DD-r²SCAN and HISS"}, "range_of_λ_among_the_hybrids_as_percent_of_its_mean": 20}, "atoms_in_HSE06": {"orbital_that_takes_the_carrier": "By Löwdin's projections at x = 0.5 and one k-point, which can make like atoms differ, it has 64% on O6 (mostly p), 7% on O7 (mostly p) and 7% on O4 (mostly p), and 2% on the half of the atoms that is furthest from the defect.", "bonds_and_near_distances_that_change_most_Å_from_+1_to_0": ["Y2–O6 2.361 → 2.209", "Y1–O6 2.336 → 2.202", "Y3–O9 2.270 → 2.388", "Y2–O8 2.225 → 2.342", "O2–Zn1 1.999 → 2.094", "Y3–O6 2.262 → 2.180"], "columns": "atom | place at x = 0, in Å from the defect's middle | move to x = 1, in Å | moments at x = 0 and 1, in μB | Bader charges likewise", "nearest_atoms": ["Zn1 | 0.00 0.00 0.00 | 0.07 -0.09 -0.06 | 0.01 0.00 | 1.32 1.34", "O1 | -1.24 -1.05 -1.16 | -0.08 0.01 0.02 | 0.03 0.00 | -1.43 -1.44", "O2 | -1.24 1.05 1.16 | 0.03 -0.02 -0.01 | 0.03 0.03 | -1.43 -1.43", "O3 | 1.05 1.25 -1.42 | -0.01 0.09 -0.02 | 0.08 0.04 | -1.42 -1.44", "O4 | 1.05 -1.25 1.42 | -0.01 -0.01 0.11 | 0.08 0.03 | -1.42 -1.44", "O5 | 1.70 1.73 1.41 | 0.02 0.00 0.00 | 0.78 0.78 | -0.91 -0.91", "O6 | 1.70 -1.73 -1.41 | -0.10 0.13 0.05 | 0.78 0.00 | -0.91 -1.46", "Y1 | -0.14 -2.33 -2.72 | 0.08 0.03 0.08 | 0.01 0.00 | 2.24 2.23", "Y2 | 2.58 0.05 -2.69 | -0.04 -0.08 0.09 | 0.01 0.00 | 2.25 2.25", "Y3 | 2.61 -2.67 0.43 | -0.06 0.06 -0.12 | 0.00 0.00 | 2.23 2.23", "O7 | 3.60 -3.77 -1.26 | 0.05 -0.06 -0.01 | 0.07 0.00 | -1.45 -1.49", "O8 | 3.61 1.49 -4.03 | 0.00 -0.01 0.00 | 0.00 0.00 | -1.49 -1.49", "O9 | 4.08 -3.93 1.62 | -0.01 0.01 -0.02 | 0.00 0.00 | -1.49 -1.49"]}, "curves_in_HSE06": {"columns": "x | Q in u½Å | the cell's energy in eV above its own minimum, of Zn_Y(+1) | of Zn_Y(0). Brackets mark a point that the curve leaves out, as one charge's electrons are changing their state there or before it, and a dash one that wasn't obtained.", "points": ["-1.72 | -4.74 | 2.604 | –", "-1.27 | -3.50 | 1.404 | –", "-0.84 | -2.31 | 0.606 | –", "-0.42 | -1.16 | 0.149 | (1.155)", "0.00 | 0.00 | 0.000 | (0.908)", "0.25 | 0.69 | 0.050 | 0.538", "0.50 | 1.38 | 0.194 | 0.242", "0.75 | 2.07 | 0.415 | 0.061", "1.00 | 2.76 | 0.681 | 0.000", "1.38 | 3.80 | (1.014) | 0.146", "1.76 | 4.87 | – | 0.609", "2.15 | 5.93 | – | 1.411", "2.54 | 7.01 | – | 2.615"]}, "host_crystal": {"primitive_cell_Å": ["5.3045 5.3045 5.3045", "5.3045 -5.3045 -5.3045", "-5.3045 5.3045 -5.3045"], "supercell_matrix": [[-1, 1, 0], [0, -1, 1], [1, 2, 1]], "nearest_image_Å": 15, "means_over_directions_in_r²SCAN": {"optical_permittivity": 3.75, "static_permittivity": 12.8, "mean_longitudinal_optical_phonon_meV": 74}, "masses_of_one_band_and_valley_in_HSE06": {"electron": {"density_of_states": 0.52, "harmonic_mean": 0.52}, "hole": {"density_of_states": 2.9, "harmonic_mean": 2.5}}}, "notes_on_the_results": {"notes_with_values_in_HSE06_unless_they_name_another_method": ["The search for starts, in HSE06 or r²SCAN, met a state well under its own lowest Zn_Y(+1), at this charge or another, in which the host had rearranged further or another defect had formed. That state wasn't taken as a start.", "The search for starts, in HSE06 or r²SCAN, met a state a little under its own lowest Zn_Y(0), at this charge or another, in which the host had rearranged further or another defect had formed. That state wasn't taken as a start.", "In HSE06 the carrier changes its orbital on the defect between the minima. The curves keep to one orbital, so barriers beyond that change are less sure."]}, "run_times": ["HSE06 relaxation and search for lower electronic states in our DFT code, 3 runs (160 atoms): 34 to 43 s each on one H100.", "HSE06 in our DFT code: both charges' relaxations, the points of both curves, and the searches for lower electronic states (160 atoms): 283 s on one H100.", "HSE06 relaxation of the perfect supercell, and band edges in the primitive cell, in our DFT code (160 atoms): 20 s on one H200.", "HSE06 electron–phonon couplings with the band edges in our DFT code (160 atoms): 389 s on one H100.", "DD-r²SCAN in our DFT code: both charges' relaxations, the points of both curves, and the searches for lower electronic states (160 atoms): 419 s on one H100.", "DD-r²SCAN relaxation of the perfect supercell, and band edges in the primitive cell, in our DFT code (160 atoms): 20 s on one H200.", "HISS in our DFT code: both charges' relaxations, the points of both curves, and the searches for lower electronic states (160 atoms): 353 s on one H100.", "HISS relaxation of the perfect supercell, and band edges in the primitive cell, in our DFT code (160 atoms): 37 s on one H200.", "r²SCAN in our DFT code: both charges' relaxations, the points of both curves, and the searches for lower electronic states (160 atoms): 1,518 s on 32 vCPUs (AMD EPYC 9755).", "r²SCAN relaxation of the perfect supercell, and band edges in the primitive cell, in our DFT code (160 atoms): 18 s on 32 vCPUs (AMD EPYC)."]}